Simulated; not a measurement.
{"formula": "ZrSe2", "space_group": "P-6m2", "property": "relaxed structure and formation energy", "method": {"name": "r²SCAN+rVV10", "program": "dft", "known_error": "On layered crystals in our tests, it missed measured formation enthalpies by 0.08 eV per atom and volumes by 1.9% on average. Its competing phases and elements may have used any of our builds. Put on one zero, their energies agreed within 0.13 meV per atom in nine of ten, but about one magnetic run in fifty ended in another state."}, "notes": ["The hull is built from a list of measured and predicted phases of these elements, in the same method. Most of those were relaxed by a learned potential and then loosely by DFT, which in a few left the potential's cell as it was.", "In our tests the cohesive energies of 22 transition metals missed by 0.4 eV per atom on average, and a compound carries its elements' errors in proportion.", "A label such as Zr1 counts that element's sites, in the structure's order.", "The formation energy is relative to ω-Zr (lower in r²SCAN+rVV10 than its usual form) and trigonal Se."], "caution": "Some of these results are doubtful; see the notes after them.", "values": {"formation_energy_eV_per_atom": -1.478, "energy_above_hull_meV_per_atom": 92, "cohesive_energy_eV_per_atom": 5.27, "band_gap_eV": 0.24, "gap_is_direct": false, "least_direct_gap_eV": 1.16, "density_g_per_cm3": 5.33, "volume_Å3_per_atom": 25.88, "magnetic_order": "none", "dimensions_of_bonding": 2, "is_polar": false, "nearest_neighbours_Å": {"Zr–Se": 2.68}, "neighbours": {"Zr1 and Zr2": "6 Se at 2.72 to 2.73 Å and 6 Zr at 3.74 Å [ZrSe₆ trigonal prism]", "Zr3": "6 Se at 2.68 Å [ZrSe₆ octahedron]", "Se1 and Se3": "3 Zr at 2.68 Å", "Se2 and Se4": "3 Zr at 2.72 to 2.73 Å"}, "lowest_mixture_of_other_formulas": [{"formula": "Zr2Se3", "space_group": "Cc", "share_of_atoms": 0.556, "formation_energy_eV_per_atom": -1.602, "structure_is_by_analogy": true}, {"formula": "ZrSe3", "space_group": "P2_1/m", "share_of_atoms": 0.444, "formation_energy_eV_per_atom": -1.243, "structure_is_from": "the Materials Project"}], "energy_above_that_mixture_meV_per_atom": -35}, "measured": ["Measured on ZrSe2 (P-3m1): band gap 1.18 eV.", "Measured on ZrSe2 (1T, P-3m1): band gap 1.2 eV.", "Measured on ZrSe2 (P-3m1): cohesive energy 5.09 eV per atom (heats of formation).", "Measured on ZrSe2 (P-3m1): density 5.47 g/cm³.", "Measured on ZrSe2 (P-3m1): smallest direct gap 1.61 eV."], "structure": {"cell": {"a": 3.738, "c": 25.661}, "sites": [["Zr", "1a", 0, 0, 0], ["Zr", "1d", "1/3", "2/3", 0.5], ["Zr", "2i", "2/3", "1/3", 0.2518], ["Se", "2g", 0, 0, 0.1898], ["Se", "2g", 0, 0, 0.4352], ["Se", "2h", "1/3", "2/3", 0.3138], ["Se", "2i", "2/3", "1/3", 0.0648]], "relaxed_in": "r²SCAN+rVV10", "before_relaxation": {"source": "a calculated one from the Open Quantum Materials Database", "space_group": "Amm2", "cell": {"a": 26.561, "b": 3.742, "c": 6.478}, "sites": [["Zr", "2a", 0, 0, 0], ["Zr", "2b", 0.5, 0, 0.443], ["Zr", "4c", 0.2418, 0, 0.6667], ["Se", "4c", 0.0634, 0, 0.3334], ["Se", "4c", 0.1808, 0, 0.0003], ["Se", "4c", 0.3028, 0, 0.3335], ["Se", "4c", 0.4364, 0, 0.7764]]}}, "notes_on_the_results": {"notes": ["DFT reaches this structure both by itself and after a learned potential has taken the relaxation's first steps. No distortion of lower symmetry was looked for, except any that an order of spins or orbitals brings, so the crystal may be unstable against one.", "With a gap as narrow as this crystal's, r²SCAN+rVV10 can put the wrong valley lowest, as it does in Ge.", "The crystal's relaxation began in space group Amm2 with 12 atoms in the primitive cell, and ended within 0.03 Å of the higher symmetry of space group P-6m2.", "Through its 6 Se, each Zr shares edges with 6 Zr.", "The strongest bonds, judged by their lengths, form layers, and the shortest contact between those is Se–Se at 3.79 Å.", "The crystal lies 92 meV per atom above another structure of this formula, one from the Materials Project in space group P-3m1. That structure has a formation energy of −1.570 eV per atom and 25.7 Å³ per atom, and is listed with 3 atoms in its primitive cell. On its own mesh of k-points, that structure's gap is 0.6 eV in r²SCAN+rVV10 (a full calculation, which looks between those k-points, may find it up to 1 eV narrower, or closed). The Materials Project or the COD lists a sample in that space group.", "No moments survive from a start with parallel spins.", "The band gap is indirect, from Γ to a point near k = (0.4, 0, 0). The least direct gap lies at a point near k = (0.14, 0.12, 0). Here k is in the reciprocal axes of the conventional cell.", "In r²SCAN+rVV10, a gap as narrow as this crystal's is often half the real one, or less."]}, "run_times": {"relaxation_and_ground_state": ["The learned potential PET-MAD, first guess at the structure, which DFT may not use (12 atoms): 15 s on 4 vCPUs (AMD EPYC).", "r²SCAN+rVV10 single point, 4 runs (12 atoms): from 16 s (49 k-points, light settings) to 35 s (49 k-points, spin-polarised, light settings) on 4 vCPUs (AMD EPYC), summing to 1.9 min.", "r²SCAN+rVV10 single point, 2 runs (12 atoms): 12 s (240 k-points) and 13 s (200 k-points) on 16 vCPUs (AMD EPYC).", "r²SCAN+rVV10 relaxation, 4 runs (12 atoms): from 12 s (64 k-points, 2 steps) to 18 s (120 k-points, 4 steps) on 16 vCPUs (AMD EPYC), summing to 61 s.", "r²SCAN+rVV10 relaxation (12 atoms, 36 k-points, 3 steps): 20 s on 4 vCPUs (AMD EPYC).", "r²SCAN+rVV10 single point with band energies, 3 runs (12 atoms, 84 k-points): from 14 s (bands at 46 k-points) to 20 s (bands at 96 k-points) on 16 vCPUs (AMD EPYC), summing to 48 s.", "Together these used 46 vCPU-minutes."]}}